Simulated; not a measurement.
{"formula": "MgTa2Co3Sb3", "space_group": "Cc", "property": "Mössbauer parameters", "of": {"nucleus": "121Sb"}, "method": {"name": "r²SCAN", "program": "dft", "known_error": "In our tests its isomer shifts missed 16 measured ones by 0.5 mm/s on average, and its quadrupole couplings missed 83 measured ones of various elements, three of them Sb's, by 10% in the median."}, "notes": ["The parameters are for atoms at rest. Velocities are for the γ ray of 37.13 keV. The coupling is eQVzz, for the ground level's tabulated quadrupole moment Q of −543 mb (Stone, IAEA, INDC(NDS)-0833, 2021). A site's number counts its element's sites in the structure's order.", "The isomer shift is against InSb, from the density at the nucleus by a straight line that is fitted to the measured shifts of 16 sites. In our tests that line put InSb itself at +0.47 mm/s, and not at zero. How well it ranks similar crystals hasn't been tested.", "Spin–orbit coupling is left out, which can move the gradients at and beside Ta and Sb. In our tests it moved some heavy elements' by next to nothing, and Bi's in Bi₂Se₃ by over half."], "caution": "The crystal's structure or ground state is in some doubt; see the notes after the results.", "structure": {"cell": {"a": 7.267, "b": 12.586, "c": 7.262, "beta": 109.48}, "sites": [["Mg", "4a", 0, 0.0851, 0], ["Ta", "4a", 0.001, 0.2512, 0.5054], ["Ta", "4a", 0.0058, 0.4168, 0.0053], ["Co", "4a", 0.3641, 0.4066, 0.1145], ["Co", "4a", 0.3718, 0.2408, 0.636], ["Co", "4a", 0.3954, 0.0833, 0.1363], ["Sb", "4a", 0.2443, 0.0793, 0.755], ["Sb", "4a", 0.2505, 0.2476, 0.2565], ["Sb", "4a", 0.262, 0.4188, 0.7498]], "relaxed_in": "r²SCAN", "starting_structure": "a calculated one from the Open Quantum Materials Database"}, "values": {"sites": {"Sb1": {"isomer_shift_mm_per_s": 3.01, "quadrupole_coupling_mm_per_s": 1.75, "Vzz_1e21_V_per_m2": -3.99, "asymmetry": 0.53, "Vzz_axis": "towards a neighbouring Co"}, "Sb2": {"isomer_shift_mm_per_s": 3.12, "quadrupole_coupling_mm_per_s": -1.64, "Vzz_1e21_V_per_m2": 3.73, "asymmetry": 0.78, "Vzz_axis": "at 72° to its shortest bond (to Co)"}, "Sb3": {"isomer_shift_mm_per_s": 3.1, "quadrupole_coupling_mm_per_s": 2.02, "Vzz_1e21_V_per_m2": -4.6, "asymmetry": 0.72, "Vzz_axis": "at 32° to its shortest bond (to Co)"}}, "mean_isomer_shift_mm_per_s": 3.07}, "ground_state": {"method": "r²SCAN", "program": "dft", "energy_above_hull_meV_per_atom": 0, "magnetic_order": "none"}, "notes_on_the_results": {"notes": ["By Löwdin's projections, Sb1's valence shell holds 1.55 s and 3.88 p electrons, of which the p orbital along the axis of Vzz holds 1.31 electrons, and the two across it 1.28 each on average; Sb2's valence shell holds 1.53 s and 3.86 p electrons, of which the p orbital along the axis of Vzz holds 1.34 electrons, and the two across it 1.26 each on average; Sb3's valence shell holds 1.54 s and 3.86 p electrons, of which the p orbital along the axis of Vzz holds 1.29 electrons, and the two across it 1.28 each on average. These counts move charge from anions to cations, so they compare only between sites with like neighbours, and to about 0.03 electron. In our tests an imbalance of under 0.2 electron followed the gradient poorly. In a few test crystals an s electron was worth about −19 mm/s of shift, and a p electron +1.", "The remaining notes are on the crystal's structure and ground state.", "Without spin–orbit coupling, a narrow gap in r²SCAN of a compound of Sb, Te, Hg or Tl can be too wide as well as too narrow."]}, "run_times": {"this_property": ["r²SCAN single point with electric field gradients (18 atoms, 5×5×5 k-mesh): 23 s on 16 vCPUs (AMD EPYC).", "r²SCAN single point (18 atoms, 5×5×5 k-mesh): 32 s on 16 vCPUs (AMD EPYC).", "Together these used 15 vCPU-minutes."]}}